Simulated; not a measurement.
{"property": "binding of a point defect to a dislocation", "host": "AlAs", "host_structure": "zinc-blende", "dislocation": "30° Shockley partial", "burgers_vector": "1/6⟨112⟩, 2.32 Å long", "line": "⟨110⟩", "glide_plane": "{111}", "core": "Al core", "form": "glide set, with its core atoms paired along the line", "defect": "Si in place of Al", "series": ["Substitutes for Al, and its vacancy, at the 30° Shockley partial (Al core) in AlAs, by defect", "Si in place of Al at the dislocations of AlAs, by dislocation"], "definition": "The defect's energy in the perfect crystal less that at its best place found at the core, each over the same cell without it, so that a positive value means attraction. The defect is defined by the atoms added and removed, and may take any shape. The main value has the Fermi level at the middle of each method's own gap, and on each side the charge that HSE06 makes stable there, among those found. The cores' own bands keep their filling.", "cell": "A periodic cell of 576 atoms, 16.1 Å long along the line, has two straight dislocations of opposite sign, joined by a ribbon of intrinsic stacking fault. Each lies 19 Å from the nearest other, and the cell was strained to cancel its mean stress, except along the line. The two cores are chemically unlike, and can carry opposite charges, which shifts each one's electrostatic potential. One dislocation takes the defect.", "method": "Plane-wave PAW DFT in our DFT code, at 0 K, with no vibrations or spin–orbit coupling. Every run has a cutoff of 330 eV (the middle of its fade, and below the program's default for many elements), with our DFT code's larger frozen core for As, and Gaussian smearing of 0.01 eV. r²SCAN relaxed the structures, at its own lattice. The values in HSE06 and a dielectric-dependent r²SCAN hybrid (12.1% exact exchange, which is 1/ε∞ in r²SCAN) are single points on those. Each supercell's energy follows our DFT code's search for lower electronic states, magnetic ones included. The reference is a perfect supercell of 576 atoms with the same length along the line. Forces are under 0.02 eV/Å, at the k-point (¼, ¼, ¼). Charged cells have Kumagai and Oba's correction, with r²SCAN's static permittivity (a mean of 10.3), and the two cells are aligned by the potential at the atoms farthest from the cores. A charge counts only where our own test finds its carriers bound to the defect, and not spread through the cell or along a core. A carrier that only a hybrid's own relaxation would trap is missed.", "search": "At the core the learned potential PET-MAD made 62 relaxations, from unlike sites and from random leaps. At each charge of the main search another learned potential relaxed 42 starts. DFT relaxed 15 structures: the lowest of those and some sites picked for their strain or bonding, and at other charges its own lowest and some with a bond opened. The perfect crystal was searched likewise, with 10 in DFT.", "known_errors": "This kind of calculation missed its small check against measurements. In Si, r²SCAN binds neutral O 44% and neutral B 90% more strongly than measured, and neutral Au 53% more weakly, though measurements average over sites. A weaker check of sites, mostly against images of nitride alloys, passed with 9 of 10: in eight cases in GaN, AlN and diamond (four from one experiment) r²SCAN puts the solute on the observed side of the core, as its size alone would, and in GaN it picks the dislocation that gathers more Al, but not the one that gathers more Mg. Binding energies in other hosts, and the charge levels, are unchecked. In 15 repeats, a cell with 1.8 times the atoms changed r²SCAN's binding by 0.025 eV (3%) on average, and by up to 0.08 eV (20%) for a charged dopant in GaAs. In 5, a longer line changed it by 0.016 eV (1%) on average. In 29 random cases, two searches from different seeds, one twice as wide and neither with exchanges of atoms, gave main values within 0.05 eV in 25. For a vacancy and an interstitial in SiC they differed by 0.6 and 0.7 eV (19 and 66%). In 6 cases the energy at some charge differed by over 0.1 eV, so the other charges and the levels are less sure. On 67 bindings in 14 semiconductors, r²SCAN in VASP differed by 0.024 eV (2%) on average, and at most by 0.18 eV (43%), for Cu in InP. That leaves out five in which VASP ended in another spin state, and those in which it gave no value. In 58 tests of r²SCAN, PBEsol and RPBE on small cells, these settings gave forces within 0.5% of those at 600 eV with the default cores.", "doubts": ["A charged defect's binding here includes the electrostatic potential of a charged line, which depends on the distance to the other core, and in a real crystal on its screening."], "charge": {"at_the_core": 1, "in_the_perfect_crystal": 1}, "binding_energy_eV": {"r²SCAN": 1.1, "HSE06": 1.07, "dielectric-dependent r²SCAN hybrid": 1.13}, "agreement": "All find attraction. They span 0.06 eV, or 5% of their mean size.", "by_charge": {"+3": {"r²SCAN at the core": "3 As + 1 Al at 2.36–2.56 Å, 0.0 μB, but not stable while the clean core is neutral, so the core itself may hold these carriers", "r²SCAN in the perfect crystal": "not calculated"}, "+2": {"r²SCAN at the core": "3 As + 1 Al at 2.36–2.56 Å, 1.0 μB, but not stable while the clean core is neutral, so the core itself may hold these carriers", "r²SCAN in the perfect crystal": "not calculated"}, "+1": {"r²SCAN at the core": "3 As + 1 Al at 2.37–2.55 Å, 0.0 μB", "r²SCAN in the perfect crystal": "4 As at 2.39–2.40 Å, 0.0 μB", "binding_eV": {"r²SCAN": 1.1, "HSE06": 1.07}}, "0": {"r²SCAN at the core": "changes the other dislocation's bonds, probably by passing carriers to it", "r²SCAN in the perfect crystal": "leaves electrons in a band"}, "−1": {"r²SCAN at the core": "changes the other dislocation's bonds, probably by passing carriers to it", "r²SCAN in the perfect crystal": "3 As + 3 Al at 2.40–2.96 Å, 0.0 μB, and metastable, as freeing carriers to a band gains 0.19 eV"}, "−3": {"r²SCAN at the core": "not calculated", "r²SCAN in the perfect crystal": "leaves electrons in a band"}}, "charge_levels": {"about": "Transitions between the charges that count, in eV above the perfect crystal's valence edge, so with no shallow, hydrogen-like ones. HSE06 has only the charges that r²SCAN makes stable in or near its gap, at the core or in the crystal. The core's are given only within the window in which the clean core stays neutral, as judged by the clean array's bands and by opening a bond to trap two carriers.", "r²SCAN": {"crystal's_gap": 1.81, "in_the_perfect_crystal": "none found", "window": [0.69, 1.4], "at_the_core": "none found", "binding_eV_with_the_Fermi_level_at_the_window's_ends": [1.1, 1.1]}, "HSE06": {"crystal's_gap": 2.09, "in_the_perfect_crystal": "none found", "window": [0.86, 1.83], "at_the_core": "none found", "binding_eV_with_the_Fermi_level_at_the_window's_ends": [1.07, 1.07]}}, "by_place": {"about": "r²SCAN's binding at each unlike place that it relaxed, with the charge +1 there and in the perfect crystal. It leaves out 1 where the defect didn't hold that charge or the other dislocation changed, which may be lower.", "columns": ["x from the core's middle (Å)", "y", "the clean site's volume (% over the crystal's)", "nearest atoms", "binding (eV)"], "rows": [[0.1, 0.6, 1.9, "3 As + 1 Al at 2.37–2.55 Å", 1.1], [0.1, 0.6, 0.9, "3 As + 1 Al at 2.37–2.56 Å", 1.09], [0.1, 0.6, 1.9, "3 As + 1 Al at 2.37–2.56 Å", 1.08], [-1.0, 3.8, -4.9, "4 As at 2.36–2.39 Å", 0.44], [-9.8, -9.5, 0.1, "4 As at 2.39–2.40 Å", 0.02, "between the dislocations"], [1.9, -2.9, 4.5, "4 As at 2.41–2.45 Å", -0.04]]}, "structures_in_r²SCAN": {"about": "Of the main states. Atoms are given in Å from the guest, with z along the line, and at the core y normal to {111}. The crystal's nearest neighbours are 2.46 Å apart. A Löwdin charge depends on its basis, and suits only a comparison of the two places.", "clean_core": {"period_ang": 8.03, "in_8.03_ang_of_line": {"rings_of_3_4_5_or_7_atoms": {"5": 3}, "atoms_without_their_four_usual_neighbours": {"Al bonded to 1 Al and 3 As": 2}}, "shortest_and_longest_bonds_ang": {"Al–As": [2.41, 2.56], "Al–Al": [2.59, 2.59]}, "least_and_greatest_bond_angle_deg": [87, 128]}, "at_the_core": {"ang_from_the_core's_middle": 0.6, "side": "the extra half-plane's (compressed)", "clean_site's_Voronoi_volume_percent_over_the_crystal's": 1.9, "clean_site's_neighbours": {"Al": 1, "As": 3}, "electron's_potential_energy_at_the_clean_site_over_the_far_atoms'_eV": 0.93, "nearest_atoms": "3 As + 1 Al at 2.37–2.55 Å", "ang_off_its_site": 0.05, "host_atoms_that_moved_over_0.3_bonds": 0, "Lowdin_charge_e": 0.21, "moment_added_to_the_cell_muB": 0.0, "charge_correction_eV": 0.07, "atoms": ["Si 0.00 0.00 0.00", "As -2.07 -1.06 -0.41", "As 0.00 2.28 -0.68", "As 1.92 -1.04 -1.05", "Al 0.07 -0.02 2.55", "Al 3.32 -0.30 0.90", "Al -1.12 3.15 1.35", "Al -3.26 -0.28 1.63", "As 2.19 -1.14 2.91", "Al 2.33 3.04 -0.86", "Al -1.78 -3.52 -0.02", "As 0.05 2.30 3.29", "Al -3.18 -0.23 -2.49", "As -1.94 -1.05 3.58", "Al 1.78 -3.52 -1.51", "As 3.45 2.17 1.11", "Al -1.11 3.04 -2.73", "As -3.37 2.19 1.48"]}, "in_the_perfect_crystal": {"nearest_atoms": "4 As at 2.39–2.40 Å", "ang_off_its_site": 0.0, "host_atoms_that_moved_over_0.3_bonds": 0, "Lowdin_charge_e": 0.41, "moment_added_to_the_cell_muB": 0.0, "charge_correction_eV": 0.07, "atoms": ["Si 0.00 0.00 0.00", "As -2.26 -0.80 0.00", "As 0.00 2.39 0.00", "As 1.13 -0.80 1.96", "As 1.13 -0.80 -1.96", "Al -1.17 3.26 -2.03", "Al -3.47 0.02 -2.03", "Al -3.47 0.02 2.03", "Al 3.49 0.02 1.99", "Al -1.17 3.26 2.03", "Al 3.49 0.02 -1.99", "Al 1.15 -3.30 1.99", "Al 1.15 -3.30 -1.99", "Al -2.29 -3.30 0.00", "Al 2.35 3.26 0.00", "Al -0.03 0.02 -4.02", "Al -0.03 0.02 4.02"]}}, "run_times": ["r²SCAN relaxation of the host alone in the dipole's cell, with a search for lower electronic states, in our DFT code (576 atoms): 28 s on one H100.", "a search of a defect's sites and shapes, with the learned potential PET-MAD, 2 runs (576 atoms): 170 to 203 s each on 16 vCPUs (AMD EPYC, Intel Xeon).", "r²SCAN relaxation of the defect in the dipole's cell, with a search for lower electronic states, in our DFT code, 15 runs (576 atoms): 29 to 62 s each on one H100.", "relaxations with a learned potential, and not DFT, 9 runs (576 atoms): 4 to 8 s each on one shared H100.", "r²SCAN relaxation of the host after the guest has left, in the dipole's cell, with a search for lower electronic states, in our DFT code (576 atoms): 39 s on one H100.", "HSE06 single point of the defect in the dipole's cell, with a search for lower electronic states, in our DFT code, 3 runs (576 atoms): 48 to 49 s each on one H100.", "HSE06 single point of the host alone in the dipole's cell, with a search for lower electronic states, in our DFT code (576 atoms): 48 s on one H100.", "r²SCAN relaxation of carriers that the clean core traps, in the dipole's cell, with a search for lower electronic states, in our DFT code, 2 runs (576 atoms): 27 to 141 s each on one H100.", "HSE06 single point of carriers that the clean core traps, in the dipole's cell, with a search for lower electronic states, in our DFT code (576 atoms): 49 s on one H100.", "dielectric-dependent r²SCAN hybrid single point of the defect in the dipole's cell, with a search for lower electronic states, in our DFT code (576 atoms): 69 s on one H100.", "dielectric-dependent r²SCAN hybrid single point of the host alone in the dipole's cell, with a search for lower electronic states, in our DFT code (576 atoms): 67 s on one H100.", "r²SCAN relaxation of the host alone in the perfect supercell, with a search for lower electronic states, in our DFT code (576 atoms): 24 s on one H100.", "r²SCAN relaxation of the defect in the perfect supercell, with a search for lower electronic states, in our DFT code, 10 runs (576 atoms): 27 to 70 s each on one H100.", "HSE06 single point of the defect in the perfect supercell, with a search for lower electronic states, in our DFT code, 2 runs (576 atoms): 47 to 50 s each on one H100.", "HSE06 single point of the host alone in the perfect supercell, with a search for lower electronic states, in our DFT code (576 atoms): 50 s on one H100.", "dielectric-dependent r²SCAN hybrid single point of the defect in the perfect supercell, with a search for lower electronic states, in our DFT code (576 atoms): 68 s on one H100.", "dielectric-dependent r²SCAN hybrid single point of the host alone in the perfect supercell, with a search for lower electronic states, in our DFT code (576 atoms): 72 s on one H100."]}